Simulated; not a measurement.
{"formula": "Mg3TeO6", "space_group": "R-3", "property": "relaxed structure and formation energy", "method": {"name": "r²SCAN", "program": "dft", "known_error": "On oxides and halides in our tests, it missed measured formation enthalpies by 0.07 eV per atom and volumes by 1% on average. Its competing phases and elements may have used any of our builds. Put on one zero, their energies agreed within 0.13 meV per atom in nine of ten, but about one magnetic run in fifty ended in another state."}, "notes": ["A learned potential took the relaxation's first steps, and DFT finished it. No distortion of lower symmetry was looked for, except any that an order of spins or orbitals brings, so the crystal may be unstable against one.", "The values with spin–orbit coupling rest on a further run, with no atom moved. All the others leave it out.", "The hull is built from a list of measured and predicted phases of these elements, in the same method. Most of those were relaxed by a learned potential and then loosely by DFT, which in a few left the potential's cell as it was.", "A label such as Te1 counts that element's sites, in the structure's order.", "The formation energy is relative to hcp Mg, trigonal Te and O₂ molecules.", "The gap in r²SCAN is typically 20 to 30% too narrow, by our tests."], "caution": "Some of these results are doubtful; see the notes after them.", "structure": {"cell": {"a": 8.6, "c": 10.323}, "sites": [["Mg", "18f", 0.0404, 0.2654, 0.2111], ["Te", "3a", 0, 0, 0], ["Te", "3b", 0, 0, 0.5], ["O", "18f", 0.025, 0.1857, 0.8844], ["O", "18f", 0.0291, 0.2017, 0.4006]], "relaxed_in": "r²SCAN", "before_relaxation": {"source": "a calculated one from the Materials Project", "space_group": "R-3", "cell": {"a": 8.589, "c": 10.323}, "sites": [["Mg", "18f", 0.04, 0.2653, 0.2118], ["Te", "3a", 0, 0, 0], ["Te", "3b", 0, 0, 0.5], ["O", "18f", 0.0253, 0.1858, 0.8846], ["O", "18f", 0.0293, 0.2016, 0.4008]]}}, "values": {"formation_energy_eV_per_atom": -2.336, "energy_above_hull_meV_per_atom": 0, "cohesive_energy_eV_per_atom": 4.78, "band_gap_eV": 3.99, "gap_is_direct": false, "least_direct_gap_eV": 4.25, "density_g_per_cm3": 4.47, "volume_Å3_per_atom": 11.02, "magnetic_order": "none", "formation_energy_with_spin_orbit_eV_per_atom": -2.329, "band_gap_with_spin_orbit_eV": 4.0, "least_direct_gap_with_spin_orbit_eV": 4.25, "dimensions_of_bonding": 3, "is_polar": false, "nearest_neighbours_Å": {"Te–O": 1.92, "Mg–O": 2.02}, "neighbours": {"Mg": "6 O at 2.02 to 2.27 Å", "Te1": "6 O at 1.92 Å [TeO₆ octahedron, angles 85 to 95°]", "Te2": "6 O at 1.92 Å [TeO₆ octahedron, angles 86 to 94°]", "O1": "1 Te at 1.92 Å and 3 Mg (1 at 2.04, 1 at 2.11 and 1 at 2.16 Å)", "O2": "1 Te at 1.92 Å and 3 Mg (1 at 2.02, 1 at 2.13 and 1 at 2.27 Å)"}, "shortest_distances_of_other_pairs_Å": {"Mg–Mg": 3.15}, "lowest_mixture_of_other_formulas": [{"formula": "Mg2TeO5", "space_group": "C2/c", "share_of_atoms": 0.8, "formation_energy_eV_per_atom": -2.116, "structure_is_from": "Alexandria"}, {"formula": "MgO", "space_group": "Fm-3m", "share_of_atoms": 0.2, "formation_energy_eV_per_atom": -2.973, "structure_is_from": "the Materials Project"}], "energy_above_that_mixture_meV_per_atom": -49}, "measured": ["Measured: density 4.47 g/cm³ (rhombohedral Mg3TeO6 type, X-ray density).", "Measured: density 4.45 g/cm³ (single crystal, X-ray density, X-ray diffraction)."], "notes_on_the_results": {"notes": ["Through its 6 O, Mg shares edges with 4 Mg and 2 Te, and corners with 4 Mg (Mg–O–Mg 119 to 120°) and 2 Te. Through its 6 O, each Te shares edges with 6 Mg, and corners with 6 Mg.", "Learned potentials relaxed some other structures of this formula and put them higher, and DFT didn't calculate them, so one may still be lower. The nearest is in space group P2_1/c, and is estimated to lie about 50 meV per atom higher.", "The relaxed crystal is itself among the listed phases, one from the Materials Project, and the Materials Project or the COD lists a sample in its space group.", "No moments survive from a start with parallel spins.", "The band gap is indirect, from the zone-boundary point k = (0.5, 0.5, 0) to Γ. The least direct gap lies at Γ. Here k is in the reciprocal axes of the conventional cell."]}, "run_times": {"relaxation_and_ground_state": ["r²SCAN single point, 2 runs (20 atoms): 4 s (32 k-points) and 14 s (54 k-points, spin-polarised) on 4 vCPUs (Intel Xeon).", "r²SCAN single point (20 atoms, 196 k-points): 9 s on 16 vCPUs (Intel Xeon).", "r²SCAN relaxation (20 atoms, 54 k-points, 5 steps): 7 s on 16 vCPUs (Intel Xeon).", "r²SCAN single point with band energies (20 atoms, 54 k-points, bands at 63 k-points): 5 s on 16 vCPUs (Intel Xeon).", "r²SCAN single point with band energies (20 atoms, 54 k-points, bands at 29 k-points): 17 s on 4 vCPUs (Intel Xeon).", "r²SCAN+SOC single point with band energies (20 atoms, 32 k-points, bands at 9 k-points): 13 s on 16 vCPUs (Intel Xeon).", "Together these used 11 vCPU-minutes."]}}